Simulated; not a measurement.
{"formula": "Sc6AuZn3", "space_group": "P2_1/m", "property": "plasma frequency and Fermi velocity", "method": {"name": "r²SCAN", "program": "The DFT code and BoltzTraP2 26.3.1", "known_error": "In our tests on 28 metals, its plasma frequencies missed the measured ones by 13% in the median and were mostly too high, most of all in the magnets Fe and FeSn, at 1.7 and 2.6 times the measured."}, "notes": ["BoltzTraP2 interpolated the bands from 376 irreducible k-points. The sums over the Fermi surface are at 300 K, without spin–orbit coupling. The plasma frequency is Drude's, unscreened. All electrons are taken to have one mean free path λ, which isn't calculated. Correlations that make electrons heavier are left out."], "values": {"plasma_frequency_eV": 1.52, "rms_fermi_velocity_1e5_m_per_s": 1.72, "resistivity_times_mean_free_path_1e-16_ohm_m2": 39.4, "lowest_plasma_frequency_eV": 1.42, "highest_plasma_frequency_eV": 1.69, "resistivity_times_mean_free_path_along_best_axis_1e-16_ohm_m2": 34.5, "resistivity_times_mean_free_path_along_worst_axis_1e-16_ohm_m2": 43.2}, "structure": {"cell": {"a": 8.606, "b": 4.643, "c": 10.611, "beta": 108.76}, "sites": [["Sc", "2e", 0.0176, 0.25, 0.3983], ["Sc", "2e", 0.2384, 0.25, 0.01], ["Sc", "2e", 0.368, 0.25, 0.6175], ["Sc", "2e", 0.3773, 0.25, 0.3388], ["Sc", "2e", 0.6316, 0.25, 0.1558], ["Sc", "2e", 0.8574, 0.25, 0.8141], ["Au", "2e", 0.5743, 0.25, 0.8692], ["Zn", "2e", 0.1322, 0.25, 0.7334], ["Zn", "2e", 0.7321, 0.25, 0.5289], ["Zn", "2e", 0.9585, 0.25, 0.1199]], "relaxed_in": "r²SCAN", "starting_structure": "a calculated one from the Alexandria database"}, "ground_state": {"method": "r²SCAN", "program": "dft", "energy_above_hull_meV_per_atom": 71, "magnetic_order": "none"}, "notes_on_the_results": {"notes": ["The plasma frequency is 1.69 eV along b, 1.44 at 6° from a and 1.42 at 6° from the normal to the ab plane, with a root mean square of 1.52. On their own k-mesh, these sums have 0.60 states per eV and atom at the Fermi level.", "The resistivity times λ is 34.5 × 10⁻¹⁶ Ω m² along b, 41.9 at 10° from [101] and 43.2 at 2° from [10−1], with a harmonic mean of 39.4."]}, "run_times": {"this_property": ["r²SCAN single point with band energies, 5 runs (20 atoms, 120 k-points): from 47 s (bands at 155 k-points) to 74 s (bands at 320 k-points) on 16 vCPUs (Intel Xeon), summing to 4.8 min.", "BoltzTraP2, band interpolation and Boltzmann transport, 3 runs (20 atoms, 12 bands): from 4 s (56 irreducible k-points) to 4 s (376 irreducible k-points) on 4 vCPUs (AMD EPYC), summing to 12 s.", "Together these used 77 vCPU-minutes."]}}